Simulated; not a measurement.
{"formula": "TiFeRhAl", "space_group": "F-43m", "property": "Pockels effect", "method": {"name": "r²SCAN perturbation theory for χ⁽²⁾, the Raman tensors, the Born charges and the vibrations at Γ, in a clamped cell at 0 K and at low optical frequency", "program": "The DFT code, with our own scripts for combining those by Veithen, Gonze and Ghosez's formula", "known_error": "The error of these figures isn't known, since our tests against measurement counted no such run."}, "notes": ["A direction in square brackets is a lattice vector's.", "The remaining notes are on the crystal's structure and ground state.", "In an intermetallic compound, boride, carbide or silicide of a transition metal, the gap in r²SCAN can be too wide as well as too narrow."], "caution": "Some of these results are doubtful; see the notes after them.", "values": {"largest_r_pm_per_V": null, "largest_n3r_pm_per_V": null, "largest_n3r_over_the_permittivity_along_the_field_pm_per_V": null}, "structure": {"cell": {"a": 5.924}, "sites": [["Ti", "4a", 0, 0, 0], ["Fe", "4c", 0.25, 0.25, 0.25], ["Rh", "4d", 0.75, 0.75, 0.75], ["Al", "4b", 0.5, 0.5, 0.5]], "relaxed_in": "r²SCAN", "starting_structure": "a calculated one from the Open Quantum Materials Database"}, "ground_state": {"method": "r²SCAN", "program": "dft", "energy_above_hull_meV_per_atom": 0, "magnetic_order": "none"}, "notes_on_the_results": {"notes": ["This run failed a check, so its figures are only in these notes, as calculated, and aren't given as values. In r²SCAN the least direct gap is only 0.40 eV, under our limit of 0.7 eV, below which a response of third order depends strongly on the gap, and may not be converged.", "The electrons' response keeps r²SCAN's own gap, which is about 0.4 eV on its k-mesh, though a mesh can miss the band edges. The cell is clamped, as above its acoustic resonances, so the part that a piezoelectric strain adds is left out.", "r in pm/V, with its electrons' and its ions' parts in brackets, and x, y and z along a, b and c: r₄₁ = +0.32 (+0.38, −0.05), and symmetry gives the rest.", "The largest coefficient for any polarisation of the light and direction of the field is 0.37 pm/V, for light polarised along [111] and a field along [111]. The clamped permittivity along that field is 54.0.", "Of that coefficient, taken as positive, the electrons give +0.43 pm/V and the ions −0.06. The ions' largest parts come from the vibrations at 273 cm⁻¹ (−0.20 pm/V, with its kinetic energy 61% on Ti and 36% on Fe) and 262 cm⁻¹ (+0.12 pm/V, with 52% on Rh and 36% on Fe).", "The electrons' refractive index n at low frequency is 5.985. A field E changes the refractive index n by −n³rE/2.", "The product n³r reaches 80.4 pm/V, for about the same light and field as r.", "The ratio of n³r to the clamped permittivity along the field reaches 1.49 pm/V, for about the same light and field as r."]}, "run_times": {"this_property": ["r²SCAN DFPT Raman tensors and χ⁽²⁾ with their ground state (4 atoms, 6×6×6 k-mesh, 16×16×16 k-mesh for the density and further k-points of its own for the field's response): 1.8 min on 16 vCPUs (AMD EPYC).", "r²SCAN DFPT Γ-point phonons, permittivity and Born charges with their ground state (4 atoms, 9×9×9 k-mesh, 14×14×14 k-mesh for the density and further k-points of its own for the field's response): 73 s on 4 vCPUs (AMD EPYC).", "Together these used 33 vCPU-minutes."]}}